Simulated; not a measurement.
{"formula": "RbCrP2Se3S4", "space_group": "C2", "property": "effective masses", "method": {"name": "r²SCAN+rVV10 without spin–orbit coupling or phonons, as the bare bands' conductivity masses, averaged over each edge's carriers at 300 K", "program": "The DFT code and BoltzTraP2 26.3.1"}, "notes": ["A carrier's mass is the harmonic mean over directions.", "The distance to the next band is the least at one k-point, among the states within 0.1 eV of the edge.", "The moments are held in their order, which a real crystal may have lost at 300 K. Another order, even of nearly the same energy, can halve or double a heavy mass.", "The remaining notes are on the crystal's structure and ground state.", "Without a U, the gap in r²SCAN+rVV10 of a compound with moments on an open d shell can be several times too narrow.", "r²SCAN+rVV10 can choose the wrong magnetic order, or give one to a crystal that really has none."], "caution": "Some of these results are doubtful; see the notes after them.", "values": {"electron_mass_mₑ": 6.8, "electron_masses_by_direction_mₑ": {"along b": 2.9, "at 10° from [101]": 15, "at 23° from c": 27}, "electron_density_of_states_mass_mₑ": 8.1, "effective_density_of_conduction_states_at_300_K_per_cm3": 5.7e+20, "distance_to_the_next_conduction_band_of_its_spin_eV": 0.0, "hole_mass_mₑ": 5.3, "hole_masses_by_direction_mₑ": {"along b": 3.5, "at 3° from [101]": 6.6, "at 20° from [10−1]": 7.7}, "hole_density_of_states_mass_mₑ": 5.9, "effective_density_of_valence_states_at_300_K_per_cm3": 3.6e+20, "distance_to_the_next_valence_band_of_its_spin_eV": 0.05}, "structure": {"cell": {"a": 8.795, "b": 9.869, "c": 6.515, "beta": 94.83}, "sites": [["Rb", "2a", 0, 0, 0], ["Cr", "2b", 0, 0.6223, 0.5], ["P", "4c", 0.2046, 0.2664, 0.579], ["Se", "2b", 0, 0.1258, 0.5], ["Se", "4c", 0.1369, 0.4472, 0.7382], ["S", "4c", 0.165, 0.6456, 0.2244], ["S", "4c", 0.1735, 0.7884, 0.6683]], "relaxed_in": "r²SCAN+rVV10", "starting_structure": "a calculated one from the Open Quantum Materials Database"}, "ground_state": {"method": "r²SCAN+rVV10", "program": "dft", "energy_above_hull_meV_per_atom": 3, "magnetic_order": "antiferromagnetic"}, "notes_on_the_results": {"notes": ["The magnetic cell is twice as large as the crystal's primitive cell. That folds the bands, so the next band can be the same one, brought from another wavevector."], "on_the_method": {"known_error": "We have no test on magnets or on bands as narrow as its electrons' and holes', whose masses depend strongly on the functional, and whose real carriers often hop as small polarons."}}, "run_times": {"this_property": ["r²SCAN+rVV10 single point with band energies, 6 runs (22 atoms, 72 k-points, spin-polarised): from 25 s (bands at 1 k-point) to 5.8 min (bands at 320 k-points) on 16 vCPUs, summing to 15 min.", "BoltzTraP2, band interpolation and Boltzmann transport (22 atoms, 22 bands, 329 irreducible k-points): 9 s on 4 vCPUs (AMD EPYC).", "Together these used 4.1 vCPU-hours."]}}